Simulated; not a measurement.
{"property": "adsorption energy", "adsorbate": "MoOCl4", "adsorbate_name": "tetrachlorooxomolybdenum", "adsorbate_formula": "Cl4MoO", "surface": "bare Mo(110)", "series": ["Adsorption of compounds of Mo on bare Mo(110), changing the ligands", "Adsorption of MoOCl4 on the close-packed faces of bare metals, changing the metal", "Adsorption of MoOCl4 on the metals, nitrides and oxides that meet in selective deposition, changing the surface"], "definition": "The energy of the slab with one adsorbate, less those of the relaxed clean slab and the free adsorbate, so that a negative one means binding. It has no zero-point, thermal or spin–orbit term.", "method": "Plane-wave PAW DFT, with a dipole correction and Gaussian smearing of 0.2 eV, extrapolated to none. r²SCAN+rVV10 relaxed the slabs at a cutoff of 570 eV with a Γ-centred 3×3 mesh. rev-vdW-DF2 and vdW-DF2 each relaxed the lowest structure and its references again, with no search of its own (so a looser form may be lower in it) and with the slab scaled to its own lattice, at 510 eV (570 for vdW-DF2). The free adsorbate is in a box, at Γ with 0.01 eV of smearing. The DFT code's cutoffs are the middle of a smooth edge, and its single points have its search for lower electronic states. Its runs with the adsorbate are spin-polarised, with a free moment.", "slab": "The slab was cut from the bulk crystal, with 4 atomic layers. The lowest 2 are held at the bulk's places. Its cell has 64 Mo, and one adsorbate on one side, which is 0.89 per nm².", "search": "The learned potential PET-MAD with D3 and another learned potential proposed poses from 208 starts and 48 further moves. DFT took a few steps in 21 trials, and went on to relax 10. The search was for the whole molecule, and didn't look for its reactions, whose products may lie much lower. Starts were put in contact, so a barrier may lie between the gas and a structure here.", "known_errors": "Against 16 measured energies of NH₃ and small organic molecules on Cu, Ag, Au and Pt, r²SCAN+rVV10 failed our check. It missed them by 0.22 eV on average (31% of their mean), always binding too strongly, and changes between like cases by 0.22 eV (42%). The other methods' errors in the energies were 11% in rev-vdW-DF2, 34% in vdW-DF2 and 55% in RPBE (4 cases). None of those adsorbates had Cl or Mo. Against the RPA on its own structures, on Cu, Ru, Mo and TiN, r²SCAN+rVV10 bound molecules more strongly by 0.42 eV on average (44%, in 38 cases), and atoms and radicals by 0.45 eV (12%, in 17). rev-vdW-DF2 did so by 21% and 13%. In 70 random cases, two searches that were at least as thorough as this one differed by over 0.05 eV in five (by up to 1.2 eV, or about 50%), and in a sixth only one of them found a minimum with the molecule whole. So a lower structure is missed in a few per cent or more. In 25 cases, 1.3 to 2 times the area moved the energy by 0.02 eV on average (1%), and 0.19 at most. On ten metallic faces two more held layers moved CO's and O's energies by 0.06 eV on average (2%), and by 0.13 at most.", "doubts": ["Some of these results are doubtful; see the notes after them."], "adsorption_energy_eV": {"r²SCAN+rVV10": -5.35, "rev-vdW-DF2": null, "vdW-DF2": null}, "why_null": {"rev-vdW-DF2": "It didn't keep this form in that functional. It is split into Cl2Mo (bonded to the surface's Mo), O (bonded to the surface's Mo) and 2 × Cl (bonded to the surface's Mo). Within the adsorbate 1 Mo–O and 2 Mo–Cl bonds opened.", "vdW-DF2": "It didn't keep this form in that functional. It is split into Cl4Mo (bonded to the surface's Mo) and O (bonded to the surface's Mo). Within the adsorbate 1 Mo–O bond opened."}, "lower_product_from_another_start": {"about": "So in r²SCAN+rVV10 the whole adsorbate is at best metastable. The barrier to this wasn't calculated and may be high, and other products may lie lower.", "spin": "Unlike the main structure, this one was calculated without spin, and wasn't tested for a magnetic state.", "binding": "It is split into ClMoO (bonded to the surface's Mo) and 3 × Cl (bonded to the surface's Mo). Within the adsorbate 3 Mo–Cl bonds opened.", "energy_from_the_same_zero_eV": {"r²SCAN+rVV10": -8.74, "rev-vdW-DF2": -8.03, "vdW-DF2": null}, "why_null": {"vdW-DF2": "It didn't keep this form in that functional. It is split into ClMo (bonded to the surface's Mo), O (bonded to the surface's Mo) and 3 × Cl (bonded to the surface's Mo). Within the adsorbate 1 Mo–O and 3 Mo–Cl bonds opened."}}, "in_r²SCAN+rVV10": {"geometry": {"about": "A bond here is a distance within 0.4 Å of the sum of two covalent radii, or 0.3 Å with H.", "binding": "Its O is bonded to 3 Mo of the surface; 2 of its Cl are each bonded to 2 Mo of the surface; 1 of its Cl is bonded to 3 Mo of the surface.", "bonds_to_the_surface": {"adsorbate O (which had bonds to 1 Mo) to surface Mo": {"ang": [2.1, 2.1, 2.13], "bond_index_ICOBI": [0.35, 0.35, 0.35]}, "adsorbate Cl (which had bonds to 1 Mo) to surface Mo": {"ang": [2.61, 2.61, 2.67, 2.67, 2.67, 2.82, 2.82], "bond_index_ICOBI": [0.28, 0.28, 0.2, 0.2, 0.18, 0.17, 0.17]}}, "height_of_its_lowest_O_over_the_outermost_Mo_ang": 1.12, "its_most_changed_bonds_free_and_adsorbed_ang": {"Mo–O": [[1.651, 1.958]], "Mo–Cl": [[2.289, 2.535], [2.289, 2.535], [2.289, 2.517], [2.289, 2.301]]}, "largest_move_in_the_slab_but_for_H_ang": {"Mo": 0.2}, "shortest_distance_to_its_periodic_images_ang": 7.44}, "parts_of_the_energy_eV": {"straining_the_slab": 0.45, "straining_the_adsorbate": 3.81, "joining_the_two_in_those_shapes": -9.61}, "rVV10's_term_within_the_whole_eV": -0.78, "bader_charges_e": {"net_on_the_adsorbate's_atoms": -2.1, "at_its_closest_bonds_before_and_after": {"adsorbate O (which had bonds to 1 Mo)": [-0.65, -1.19], "adsorbate Cl (which had bonds to 1 Mo)": [-0.44, -0.63], "surface Mo": [-0.07, 0.32]}}, "dipole_of_the_free_adsorbate_debye": 0.21, "work_function_clean_and_covered_eV": [4.74, 4.74], "d_band_centre_of_the_clean_site_from_the_fermi_level_eV": {"Mo": -0.22}, "moments_muB": {"free_adsorbate": 0.0, "clean_slab": 0.0, "slab_with_the_adsorbate": 2.75, "of_which_on_the_adsorbate_by_hirshfeld": 2.69, "largest_on_an_atom_of_the_slab": {"Mo": -0.07}}, "vibrations": {"about": "Harmonic and unscaled. The slab is fixed but for atoms bonded to the adsorbate (unless 6.5 or more times as heavy as their partner), so some modes are partly the slab's. The zero-point change is with all of it fixed. The adsorbed list has only modes with over 12% of their kinetic energy on the adsorbate. Modes against the surface are rough, and those under 100 cm⁻¹ aren't listed.", "free_per_cm": [1054, 408, 406, 394, 307, 260, 259, 224, 175, 158, 157], "adsorbed_per_cm": [620, 494, 375, 360, 240, 227, 224, 221, 205, 203, 197, 180, 156, 152, 151, 140, 137, 135, 134, 129, 127, 124, 121, 109], "change_of_zero_point_energy_on_adsorption_eV": -0.01}, "structure": {"about": "In Å, from the slab's nearest atom, with z along the outward normal.", "cell_ang": [[10.891, 0.0, 0.0], [-3.63, 10.268, 0.0], [0.0, 0.0, 28.0]], "adsorbate": ["Mo -0.20 2.28 2.76", "O 0.60 1.71 1.06", "Cl -2.16 3.66 2.00", "Cl 1.33 4.26 2.34", "Cl -1.56 0.18 2.34", "Cl 1.25 1.25 4.22"], "nearest_atoms_of_the_slab": ["Mo 0.00 0.00 0.00", "Mo 2.01 2.85 0.00", "Mo -0.84 2.73 -0.13", "Mo -2.71 0.19 -0.01", "Mo 0.93 5.33 -0.01", "Mo -3.60 2.77 -0.07", "Mo -1.80 5.31 -0.07", "Mo 2.83 0.13 -0.08", "Mo 0.96 1.46 -2.20", "Mo -4.52 5.33 -0.08", "Mo -1.77 -2.42 -0.10", "Mo 3.70 5.32 -0.10"]}}, "orbital_levels_from_the_vacuum_eV": {"about": "An empty level within 1.2 eV of the vacuum is left out.", "r²SCAN+rVV10": {"free_adsorbate": {"highest_filled": -7.88, "lowest_empty": -6.22}}}, "notes_on_the_results": {"doubts": ["It counts as whole, but has 1 Mo–O bond stretched by over 18%, and so has gone part of the way to a reaction."]}, "runs_below": "They are those on the slab with its adsorbate, and any that ran out of memory. The references' had like inputs, and are left out with their warnings. The first steps were stopped after six on purpose, which the DFT code can call a failure.", "run_times": ["relaxations with a learned potential, and not DFT (70 atoms): 33 s on one shared H100.", "search for poses with the learned potential PET-MAD-S 1.6.0 and D3 (70 atoms): 689 s on 16 vCPUs (AMD EPYC).", "r²SCAN+rVV10 first steps from several poses in the DFT code, 6 runs (70 atoms): 339 to 1,951 s each on 8 vCPUs (AMD EPYC).", "r²SCAN+rVV10 relaxation, 8 runs (70 atoms): 541 to 2,701 s each on 8 vCPUs (AMD EPYC, Intel Xeon).", "r²SCAN+rVV10 forces at displaced structures, for vibrations, in the DFT code (70 atoms): 9,058 s on 8 vCPUs (AMD EPYC).", "r²SCAN+rVV10 single point (70 atoms): 1,270 s on 16 vCPUs (Intel Xeon).", "r²SCAN+rVV10 relaxation (70 atoms): 940 s on 16 vCPUs (Intel Xeon).", "run in the DFT code that needed more memory, 2 runs: 808 to 829 s each on 16 vCPUs (Intel Xeon).", "r²SCAN+rVV10 single point (70 atoms): 456 s on 32 vCPUs (AMD EPYC).", "r²SCAN+rVV10 single point (70 atoms): 248 s on 8 vCPUs (AMD EPYC).", "run in the DFT code that needed more memory: 310 s on 8 vCPUs (AMD EPYC).", "rev-vdW-DF2 relaxation (70 atoms): 1,550 s on 16 vCPUs (AMD EPYC).", "rev-vdW-DF2 single point, 2 runs (70 atoms): 97 to 148 s each on 8 vCPUs (AMD EPYC, Intel Xeon).", "vdW-DF2 relaxation (70 atoms): 1,248 s on 16 vCPUs (AMD EPYC).", "vdW-DF2 single point, 2 runs (70 atoms): 62 to 84 s each on 16 vCPUs (AMD EPYC, Intel Xeon).", "rev-vdW-DF2 relaxation (70 atoms): 205 s on 8 vCPUs (AMD EPYC).", "vdW-DF2 relaxation (70 atoms): 645 s on 8 vCPUs (AMD EPYC).", "r²SCAN+rVV10 forces at displaced structures, for vibrations, in the DFT code (70 atoms): 5,750 s on 32 vCPUs (AMD EPYC)."]}